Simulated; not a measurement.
{"formula": "InCrSbO6", "space_group": "P4_2nm", "property": "phonon spectrum", "method": {"name": "harmonic phonons by finite displacements in r²SCAN+U", "program": "The DFT code for the forces and phonopy 4.13 for the interpolation, with our own scripts for the force constants and sums", "known_error": "In our tests of r²SCAN on magnetic insulators, mostly with a U, the highest optical frequency at Γ, without any longitudinal shift, was typically 1% from the measured one and at worst 35% (17 crystals), and the entropy, which lacks the spins' part, up to 22% too low (4)."}, "notes": ["The force constants are from frozen waves at 6 distinct wavevectors, on a superlattice that is at least 9 Å across.", "The LO–TO splitting is from Born charges and ε∞ found by perturbation theory with PBEsol+U, on the crystal as relaxed in PBEsol+U, with a U of 2.8 eV on Cr, so the longitudinal modes and the highest frequency are less sure than the rest.", "On a superlattice under 10 Å across the displacements may be off by 5% or more, since it has few of the long waves on which they rest.", "The sums over the modes are given whether or not the crystal survives to each temperature, and leave out anharmonicity, thermal expansion and the spins' part.", "An instability between the calculated wavevectors could be missed, as could a weak one to a uniform strain.", "The Debye temperature is that of a Debye spectrum with the same mean frequency, and can lie far from the usual one, which rests on the sound waves.", "The dispersion's lines are in the reciprocal axes of the conventional cell, and run from Γ up to the wave that doubles the primitive cell. A point with * is interpolated, which is least sure for the lowest branches, and can make a real mode imaginary. At ζ = 0 the longitudinal modes have their shift for that direction. On a superlattice under 10 Å across, a low mode with * can be off by half or more, as one was in our test of HfVGe.", "The values leave out spin–orbit coupling.", "The remaining notes are on the crystal's structure and ground state.", "r²SCAN+U can choose the wrong magnetic order, or give one to a crystal that really has none."], "values": {"has_imaginary_modes": false, "highest_frequency_cm-1": 778, "optical_frequencies_at_gamma_cm-1": [86, 86, 121, 136, 136, 155, 182, 182, 201, 214, 214, 232, 244, 249, 254, 254, 297, 297, 304, 304, 310, 312, 345, 345, 358, 358, 359, 398, 412, 430, 467, 467, 476, 476, 510, 510, 526, 544, 559, 566, 586, 586, 588, 610, 628, 628, 651, 708, 725, 754, 774], "frequencies_at_zone_boundary_cm-1": {"Z": [37, 37, 66, 66, 134, 134, 138, 138, 153, 153, 194, 194, 206, 206, 207, 207, 267, 267, 279, 279, 286, 286, 311, 311, 331, 331, 349, 349, 386, 386, 406, 406, 451, 451, 469, 469, 519, 519, 533, 533, 563, 563, 586, 586, 596, 596, 628, 628, 662, 662, 716, 716, 767, 767], "A": [76, 76, 91, 91, 144, 144, 164, 171, 188, 188, 210, 213, 216, 216, 232, 234, 249, 249, 259, 259, 278, 281, 317, 319, 340, 340, 363, 365, 381, 381, 432, 432, 465, 465, 471, 474, 474, 476, 483, 497, 523, 526, 540, 540, 605, 605, 636, 636, 693, 696, 721, 724, 767, 770], "M": [77, 77, 87, 87, 128, 128, 159, 159, 192, 192, 206, 206, 233, 233, 245, 245, 251, 251, 259, 259, 280, 280, 318, 318, 340, 340, 354, 354, 400, 400, 414, 414, 443, 443, 473, 473, 493, 493, 507, 507, 521, 521, 532, 532, 605, 605, 637, 637, 695, 695, 723, 723, 768, 768], "X": [108, 108, 120, 120, 155, 155, 163, 163, 167, 167, 190, 190, 220, 220, 235, 235, 253, 253, 283, 283, 286, 286, 313, 313, 340, 340, 356, 356, 369, 369, 396, 396, 465, 465, 472, 472, 495, 495, 508, 508, 529, 529, 555, 555, 613, 613, 641, 641, 704, 704, 724, 724, 775, 775], "R": [124, 124, 130, 130, 144, 144, 164, 164, 168, 168, 199, 199, 211, 211, 239, 239, 258, 258, 269, 269, 280, 280, 312, 312, 319, 319, 363, 363, 388, 388, 417, 417, 452, 452, 473, 473, 487, 487, 508, 508, 529, 529, 564, 564, 612, 612, 635, 635, 701, 701, 733, 733, 770, 770]}, "dispersion_cm-1": {"(ζ, 0, 0)": {"ζ = 0": [0, 0, 0, 86, 86, 121, 136, 139, 155, 182, 193, 201, 214, 232, 239, 244, 249, 254, 265, 297, 304, 304, 310, 312, 329, 345, 355, 358, 359, 391, 398, 412, 430, 467, 475, 476, 498, 510, 526, 528, 544, 559, 566, 586, 588, 593, 610, 629, 651, 708, 723, 725, 754, 774], "ζ = 1/4*": [61, 92, 100, 101, 118, 137, 149, 149, 152, 178, 182, 204, 211, 227, 235, 247, 255, 263, 268, 294, 298, 302, 307, 327, 329, 335, 347, 359, 363, 382, 394, 407, 455, 468, 472, 476, 494, 500, 513, 524, 525, 546, 559, 563, 602, 610, 613, 656, 668, 706, 722, 730, 761, 777], "ζ = 1/2": [108, 108, 120, 120, 155, 155, 163, 163, 167, 167, 190, 190, 220, 220, 235, 235, 253, 253, 283, 283, 286, 286, 313, 313, 340, 340, 356, 356, 369, 369, 396, 396, 465, 465, 472, 472, 495, 495, 508, 508, 529, 529, 555, 555, 613, 613, 641, 641, 704, 704, 724, 724, 775, 775]}, "(ζ, ζ, 0)": {"ζ = 0": [0, 0, 0, 86, 86, 121, 136, 139, 155, 182, 193, 201, 214, 232, 239, 244, 249, 254, 265, 297, 304, 304, 310, 312, 329, 345, 355, 358, 359, 391, 398, 412, 430, 467, 475, 476, 498, 510, 526, 528, 544, 559, 566, 586, 588, 593, 610, 629, 651, 708, 723, 725, 754, 774], "ζ = 1/4*": [67, 87, 90, 121, 131, 148, 152, 164, 175, 178, 194, 194, 206, 228, 234, 241, 256, 263, 263, 279, 288, 301, 315, 317, 335, 340, 353, 358, 367, 390, 396, 410, 457, 459, 464, 473, 495, 500, 508, 515, 522, 545, 558, 564, 592, 595, 632, 651, 676, 704, 724, 732, 763, 778], "ζ = 1/2": [77, 77, 87, 87, 128, 128, 159, 159, 192, 192, 206, 206, 233, 233, 245, 245, 251, 251, 259, 259, 280, 280, 318, 318, 340, 340, 354, 354, 400, 400, 414, 414, 443, 443, 473, 473, 493, 493, 507, 507, 521, 521, 532, 532, 605, 605, 637, 637, 695, 695, 723, 723, 768, 768]}, "(0, 0, ζ)": {"ζ = 0": [0, 0, 0, 86, 86, 121, 136, 136, 155, 182, 182, 201, 214, 214, 232, 244, 249, 254, 254, 297, 297, 304, 304, 310, 312, 345, 345, 358, 358, 361, 398, 412, 467, 467, 476, 476, 510, 510, 526, 541, 556, 566, 586, 586, 587, 610, 629, 629, 642, 651, 708, 727, 754, 774], "ζ = 1/4*": [22, 22, 72, 78, 78, 130, 135, 135, 166, 182, 187, 187, 205, 211, 211, 236, 259, 259, 261, 288, 288, 305, 309, 309, 328, 336, 336, 359, 373, 373, 400, 410, 461, 461, 471, 471, 515, 515, 528, 538, 559, 565, 586, 586, 590, 604, 628, 628, 650, 658, 711, 723, 759, 772], "ζ = 1/2": [37, 37, 66, 66, 134, 134, 138, 138, 153, 153, 194, 194, 206, 206, 207, 207, 267, 267, 279, 279, 286, 286, 311, 311, 331, 331, 349, 349, 386, 386, 406, 406, 451, 451, 469, 469, 519, 519, 533, 533, 563, 563, 586, 586, 596, 596, 628, 628, 662, 662, 716, 716, 767, 767]}}, "density_of_states": {"bin_width_cm-1": 40, "percent_of_modes": [0, 1, 5, 8, 8, 7, 9, 7, 7, 6, 3, 7, 7, 6, 3, 5, 1, 4, 3, 4]}, "mean_frequency_cm-1": 384, "mean_frequency_by_element_cm-1": {"In": 180, "Cr": 322, "Sb": 226, "O": 455}, "debye_temperature_of_the_mean_frequency_K": 737, "widest_gap_cm-1": 20, "branch_groups": [{"branches": 52, "range_cm-1": [0, 734], "kinetic_energy_percent": {"O": 65, "Cr": 12, "In": 11, "Sb": 12}}, {"branches": 2, "range_cm-1": [754, 778], "kinetic_energy_percent": {"O": 97}}], "zero_point_energy_meV_per_atom": 71.5, "vibrational_free_energy_meV_per_atom": {"50 K": 71, "100 K": 70, "200 K": 63, "298 K": 49, "600 K": -30, "1000 K": -189}, "vibrational_entropy_J_per_K_mol_atoms": {"50 K": 0.8, "100 K": 3.5, "200 K": 10.6, "298 K": 17.2, "600 K": 31.9, "1000 K": 44.0}, "isochoric_heat_capacity_J_per_K_mol_atoms": {"50 K": 2.0, "100 K": 6.6, "200 K": 14.2, "298 K": 18.5, "600 K": 22.9, "1000 K": 24.2}, "isochoric_specific_heat_at_298_K_J_per_g_K": 0.432, "mean_on_site_force_constant_N_per_m": {"In": 292, "Cr": 369, "Sb": 498, "O": 226}, "rms_displacement_along_one_axis_at_298_K_Å": {"In": 0.063, "Cr": 0.056, "Sb": 0.054, "O": 0.075}, "rms_displacement_along_one_axis_at_0_K_Å": {"In": 0.032, "Cr": 0.035, "Sb": 0.029, "O": 0.054}, "rms_displacement_by_axis_at_298_K_Å": {"In": {"c": 0.054, "perpendicular to c": 0.067}, "Cr": {"c": 0.051, "perpendicular to c": 0.059}, "Sb": {"c": 0.049, "perpendicular to c": 0.056}, "O": {"c": 0.067, "perpendicular to c": 0.079}}}, "structure": {"cell": {"a": 4.653, "c": 9.362}, "sites": [["In", "2a", 0, 0, 0], ["Cr", "2a", 0, 0, 0.3316], ["Sb", "2a", 0, 0, 0.6652], ["O", "4c", 0.1813, 0.1813, 0.4949], ["O", "4c", 0.2006, 0.2006, 0.179], ["O", "4c", 0.2103, 0.2103, 0.8221]], "relaxed_in": "r²SCAN+U (U = 1 eV on Cr)", "starting_structure": "a calculated one from the Alexandria database"}, "ground_state": {"method": "r²SCAN+U", "program": "dft", "energy_above_hull_meV_per_atom": 69, "magnetic_order": "ferromagnetic"}, "notes_on_the_results": {"notes": ["The optical frequencies at Γ are without the shift of the longitudinal modes, which takes none above the highest.", "The zone's boundary is listed only where a wave doubles the cell. The softest mode there has 36% of its kinetic energy on Sb, 30% on In, 23% on O and 10% on Cr, and moves the atoms mostly perpendicular to c.", "The forces are those of its calculated ferromagnetic order at 0 K.", "The remaining notes are on the crystal's structure and ground state.", "In our tests on oxides of tetravalent or pentavalent Cr, so narrow a gap in r²SCAN with a U was typically a quarter of HSE06's. So it may be several times too narrow, though the only one that we could set against measurement was too wide."]}, "run_times": {"this_property": ["r²SCAN+U single point, 74 runs (spin-polarised): from 32 s (18 atoms, 512 k-points) to 5.2 min (36 atoms, 256 k-points) on 16 vCPUs (AMD EPYC), summing to 4.4 h.", "PBEsol+U single point, 8 runs (18 atoms, spin-polarised): from 10 s (32 k-points, light settings) to 49 s (75 k-points) on 4 vCPUs, summing to 3.5 min.", "PBEsol+U search for the lowest filling of the orbitals, 2 runs (18 atoms, 16 k-points, spin-polarised, light settings): 10 to 56 s each on 4 vCPUs (Intel Xeon).", "PBEsol+U relaxation (18 atoms, 100 k-points, spin-polarised, 5 steps): 16 s on 16 vCPUs (AMD EPYC).", "PBEsol+U single point with band energies (18 atoms, 192 k-points, bands at 66 k-points, spin-polarised): 17 s on 16 vCPUs (AMD EPYC).", "PBEsol+U single point with band energies, 2 runs (18 atoms, 192 k-points, bands at 6 k-points, spin-polarised): 34 s each on 4 vCPUs (AMD EPYC).", "PBEsol+U DFPT permittivity and Born charges with their ground state (18 atoms, 192 k-points, further k-points of its own for the field's response, spin-polarised): 56 s on 16 vCPUs (AMD EPYC).", "phonopy, phonon spectrum and thermal properties from given force constants (18 atoms): 3 s on 4 vCPUs (AMD EPYC).", "phonopy, phonon density of states from given force constants (18 atoms): 2 s on 4 vCPUs (AMD EPYC).", "phonopy, phonon dispersion from given force constants (18 atoms): 2 s on 4 vCPUs (AMD EPYC).", "Together these used 72 vCPU-hours."]}}